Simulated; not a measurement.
{"formula": "Sr6RhGa2", "space_group": "P-62m", "property": "Bader charges", "method": {"name": "r²SCAN, with Bader's analysis of the density", "program": "our DFT code", "known_error": "In our tests on over 100 crystals, our DFT code's and VASP's mean charges of an element differed by 0.01 e in the median, and by about 0.3 e at most, in perchlorates, where our DFT code's match a calculation with all the electrons."}, "notes": ["Sites are numbered by element in the order of the structure's list, and are given only where an element's atoms differ by 0.05 e or more.", "A Bader charge is not an oxidation state: in a salt it's usually smaller, and in an alloy it also counts how the atoms share the space.", "Our own script averages the atoms' charges, and gives any maximum of the density on a bond between two like atoms of a non-metal or metalloid to those atoms.", "Electrons between the atoms, as in an electride, count as an atom's unless the density has a maximum there."], "structure": {"cell": {"a": 8.94, "c": 4.44}, "sites": [["Sr", "3f", 0.414, 0, 0], ["Sr", "3g", 0.7589, 0, 0.5], ["Rh", "1a", 0, 0, 0], ["Ga", "2d", "1/3", "2/3", 0.5]], "relaxed_in": "r²SCAN", "starting_structure": "a calculated one from the Alexandria database"}, "values": {"mean_charges_e": {"Sr": 1.15, "Rh": -2.51, "Ga": -2.19}, "charges_of_unlike_sites_e": {"Sr1": 1.21, "Sr2": 1.09}, "mean_basin_volumes_Å3": {"Sr": 24.7, "Rh": 49.9, "Ga": 54.6}}, "ground_state": {"method": "r²SCAN", "program": "our DFT code", "energy_above_hull_meV_per_atom": 85, "magnetic_order": "none"}, "run_times": {"this_property": ["Our DFT code, r²SCAN single point with Bader charges (9 atoms, 396 k-points): 25 s on 4 vCPUs (AMD EPYC)."]}}